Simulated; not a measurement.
{"formula": "CoNi", "space_group": "Cm", "property": "orbital make-up of the electronic states", "method": {"name": "r²SCAN, with Löwdin's projections of the states", "program": "our DFT code", "known_error": "In our tests on 61 crystals, our DFT code and VASP agreed within 0.05 eV on a centre and 1 point on a share nine times in ten, but another choice of orbitals often changes a share by 10 to 60% of itself, and typically moves a centre by 0.1 eV, or by 0.3 for an early metal's d and 0.7 for a metal's p."}, "notes": ["Our DFT code projects the states on free atoms' orbitals, made orthogonal by Löwdin's method, and our own script averages over energy, so counts and shares are approximate.", "A shell's centre is the mean energy of the middle 80% of its filled states, over all its element's atoms, and its marks are the means around their 10% and 90% points. Its count includes its share of the bonds, so a formally empty shell has one too.", "Energies are from the Fermi level, and states are counted down to −12 eV. A shell may have gaps between its marks, so its centre is a mean and needn't be a level. Weight in a distant band can pull a mark far out, and the centre too.", "Densities of states are of both spins, and are converged to about 5%, except beside narrow peaks and in dips. Those at the Fermi level are averaged over about 0.1 eV, so beside a steep edge they take in its tail.", "The rest of the states lies in shells that aren't named, such as most elements' outer s, or in no orbital, as between the atoms. Most metals' empty p shells aren't projected on, so their neighbours' counts and shares take in part of that weight.", "The remaining notes are on the crystal's structure and ground state.", "r²SCAN puts the magnetic metals Cr, Fe and Co too low in energy beside many of their compounds, so one that has been made can seem unstable, most of all where that element is among its competing phases.", "r²SCAN can give a metal moments that are too large, or that the real one lacks, and can choose the wrong order."], "structure": {"cell": {"a": 9.128, "b": 2.45, "c": 5.879, "beta": 104.65}, "sites": [["Co", "2a", 0, 0, 0], ["Co", "2a", 0.0575, 0, 0.6164], ["Co", "2a", 0.3896, 0, 0.2806], ["Ni", "2a", 0.3342, 0, 0.6675], ["Ni", "2a", 0.666, 0, 0.3328], ["Ni", "2a", 0.7237, 0, 0.9486]], "relaxed_in": "r²SCAN", "starting_structure": "a calculated one from the Alexandria database"}, "values": {"filled_shells": {"Co 3d": {"electrons_per_atom": 7.7, "centre_eV": -2.98, "lower_mark_eV": -5.1, "upper_mark_eV": -1.0}, "Ni 3d": {"electrons_per_atom": 8.8, "centre_eV": -2.51, "lower_mark_eV": -4.5, "upper_mark_eV": -1.0}}, "states_at_the_fermi_level_per_eV_per_atom": 0.83, "mean_states_per_eV_per_atom_in_ranges_from_the_fermi_level": {"−1.5 to 0 eV": 1.28, "−0.3 to 0 eV": 0.78, "0 to 0.3 eV": 0.93, "0 to 1.5 eV": 0.99}, "shares_at_the_fermi_level_percent": {"Co 3d": 48, "Ni 3d": 41, "the rest": 11}, "states_at_the_fermi_level_per_eV_per_atom_of_its_element": {"Co 3d": 0.79, "Ni 3d": 0.68}}, "ground_state": {"method": "r²SCAN", "program": "our DFT code", "energy_above_hull_meV_per_atom": 28, "magnetic_order": "ferromagnetic"}, "notes_on_the_results": {"notes": ["Within 1.5 eV of the Fermi level the density of states, per eV and atom and averaged over about 0.1 eV, is highest (3.20) at the lower end of that range. Within 1.5 eV of the Fermi level it is lowest (0.36) at the upper end of that range.", "The remaining notes are on the crystal's structure and ground state.", "The crystal lies 28 meV per atom above another structure of this formula, one from our own calculations in space group Pmma."]}, "run_times": {"this_property": ["Our DFT code, r²SCAN single point with density of states (6 atoms, 1,350 k-points, 9,408-point k-mesh for the density of states, spin-polarised): 11 min on 16 vCPUs (Intel Xeon)."]}}